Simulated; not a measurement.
{"formula": "Li2CaNpSe4", "space_group": "P2/m", "property": "relaxed structure and formation energy", "method": {"name": "r²SCAN", "program": "dft", "known_error": "On compounds of Pa to Cm in our tests, with or without rVV10, it missed over 50 measured formation enthalpies by 0.07 to 0.08 eV per atom and 147 volumes by 2.2% on average."}, "notes": ["A learned potential took the relaxation's first steps, and DFT finished it. No distortion of lower symmetry was looked for, except any that an order of spins or orbitals brings, so the crystal may be unstable against one.", "The values with spin–orbit coupling rest on a further run, with no atom moved and the spins started along c. All the others leave it out. With Pa to Cm we haven't tested the coupling's effect on the formation energy against measurement, and it can differ much between functionals and between programs.", "The hull is built from a list of measured and predicted phases of these elements, in the same method. Most of those were relaxed by a learned potential and then loosely by DFT, which in a few left the potential's cell as it was.", "In our tests the cohesive energies of Th to Cm missed by up to 1 eV per atom.", "A label such as Li1 counts that element's sites, in the structure's order.", "The formation energy is relative to bcc Li, fcc Ca, α-Np and trigonal Se.", "Our list of phases has no other structure of this formula, so none was compared.", "A partly filled 5f shell has several states in r²SCAN, and a calculation can end in one that is up to 0.1 eV per atom above the lowest, with another gap and another ranking of the magnetic orders.", "The moments on neptunium are the spins alone, without the orbital moment, which opposes the spin and is usually as large or larger. The real moments on neptunium, and their order, may be quite different, or they may vanish.", "Neptunium has no stable isotope, so this crystal is radioactive.", "r²SCAN can choose the wrong magnetic order, or give one to a crystal that really has none."], "values": {"formation_energy_eV_per_atom": -1.737, "energy_above_hull_meV_per_atom": 14, "cohesive_energy_eV_per_atom": 4.2, "band_gap_eV": 1.08, "gap_is_direct": false, "least_direct_gap_eV": 1.29, "density_g_per_cm3": 5.31, "volume_Å3_per_atom": 23.73, "magnetic_order": "antiferromagnetic", "kind_of_order_is_decided_in_this_method": true, "net_moment_μB_per_formula_unit": 0.0, "formation_energy_with_spin_orbit_eV_per_atom": -1.732, "band_gap_with_spin_orbit_eV": 1.03, "dimensions_of_bonding": 3, "is_polar": false, "nearest_neighbours_Å": {"Np–Se": 2.78, "Li–Se": 2.79, "Ca–Se": 2.92}, "neighbours": {"Li1": "6 Se (4 at 2.90 and 2 at 2.92 Å) [LiSe₆ octahedron, angles 86 to 94°]", "Li2": "6 Se (2 at 2.79 and 4 at 2.85 Å) [LiSe₆ octahedron]", "Ca": "6 Se at 2.92 Å [CaSe₆ octahedron, angles 87 to 93°]", "Np": "6 Se (2 at 2.78 and 4 at 2.87 Å) [NpSe₆ octahedron]", "Se1": "1 Np at 2.78 Å, 3 Li (2 at 2.85 and 1 at 2.92 Å) and 2 Ca at 2.92 Å", "Se2": "3 Li (1 at 2.79 and 2 at 2.90 Å), 2 Np at 2.87 Å and 1 Ca at 2.92 Å"}, "lowest_mixture_of_other_formulas": [{"formula": "Li2Se", "space_group": "Fm-3m", "share_of_atoms": 0.375, "formation_energy_eV_per_atom": -1.429, "structure_is_from": "the Materials Project"}, {"formula": "NpSe2", "space_group": "Pbcm", "share_of_atoms": 0.375, "formation_energy_eV_per_atom": -1.69, "structure_is_by_analogy": true}, {"formula": "CaSe", "space_group": "Fm-3m", "share_of_atoms": 0.25, "formation_energy_eV_per_atom": -2.324, "structure_is_from": "the Materials Project"}], "energy_above_that_mixture_meV_per_atom": 14}, "structure": {"cell": {"a": 6.864, "b": 4.129, "c": 7.107, "beta": 109.56}, "sites": [["Li", "1a", 0, 0, 0], ["Li", "1f", 0, 0.5, 0.5], ["Ca", "1e", 0.5, 0.5, 0], ["Np", "1g", 0.5, 0, 0.5], ["Se", "2m", 0.2493, 0, 0.7375], ["Se", "2n", 0.2464, 0.5, 0.2581]], "relaxed_in": "r²SCAN", "before_relaxation": {"source": "a calculated one from the Alexandria database", "space_group": "P2/m", "cell": {"a": 6.851, "b": 4.121, "c": 7.109, "beta": 109.83}, "sites": [["Li", "1a", 0, 0, 0], ["Li", "1f", 0, 0.5, 0.5], ["Ca", "1e", 0.5, 0.5, 0], ["Np", "1g", 0.5, 0, 0.5], ["Se", "2m", 0.2466, 0, 0.7354], ["Se", "2n", 0.2464, 0.5, 0.2589]]}}, "notes_on_the_results": {"notes": ["A run with spin–orbit coupling can settle in several states, so it was started both afresh and from the saved density of a run without the coupling. The start from the density gives the values with the coupling, since it ended 126 meV per Np atom below the fresh start, which had a gap of 0.74 eV. These starts can't rule out a still lower state. Each run that read the density was on the DFT code, and its time includes a repeat of the run that saved it.", "Through its 6 Se, Li1 shares edges with 6 Li, 4 Ca and 2 Np, and corners with 6 Np. Through its 6 Se, Li2 shares edges with 6 Li, 2 Ca and 4 Np, and corners with 6 Ca. Through its 6 Se, Ca shares edges with 6 Li, 2 Ca and 4 Np, and corners with 6 Li. Through its 6 Se, Np shares edges with 6 Li, 4 Ca and 2 Np, and corners with 6 Li.", "Its gap is called direct or indirect in the zone of the magnetic cell, which is twice as large as the crystal's primitive cell and folds its bands. r²SCAN puts the filled 5f levels of neptunium too high and the empty ones too low, so the real gap may be much wider than r²SCAN's."]}, "run_times": {"relaxation_and_ground_state": ["The learned potential PET-OMat, first guess at the structure, which DFT may not use (8 atoms): 8 s on 4 vCPUs (AMD EPYC).", "r²SCAN single point, 4 runs (8 atoms, spin-polarised): from 1.8 min (54 k-points) to 3.9 min (112 k-points, light settings) on 4 vCPUs (Intel Xeon), summing to 13 min.", "r²SCAN single point, 10 runs (spin-polarised): from 32 s (16 atoms, 48 k-points, light settings) to 4.5 min (8 atoms, 224 k-points) on 16 vCPUs, summing to 14 min.", "r²SCAN relaxation (8 atoms, 96 k-points, spin-polarised, 6 steps): 47 s on 16 vCPUs (AMD EPYC).", "r²SCAN single point with band energies, 3 runs (16 atoms, spin-polarised): from 75 s (112 k-points, bands at 44 k-points) to 3.7 min (112 k-points, bands at 72 k-points) on 16 vCPUs, summing to 6.3 min.", "r²SCAN+SOC single point with band energies, 2 runs (16 atoms, 16 k-points): 95 s (bands at 13 k-points) and 20 min (with a search for the band edges over many further k-points) on 16 vCPUs (AMD EPYC).", "r²SCAN+SOC single point with band energies (16 atoms, 16 k-points, bands at 13 k-points): 11 min on 4 vCPUs (Intel Xeon).", "Together these used 13 vCPU-hours."]}}